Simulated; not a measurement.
{"formula": "Sc3ZrSn2", "space_group": "Cmmm", "property": "orbital make-up of the electronic states", "method": {"name": "r²SCAN, with Löwdin's projections of the states", "program": "our DFT code", "known_error": "In our tests on 61 crystals, our DFT code and VASP agreed within 0.05 eV on a centre and 1 point on a share nine times in ten, but another choice of orbitals often changes a share by 10 to 60% of itself, and typically moves a centre by 0.1 eV, or by 0.3 for an early metal's d and 0.7 for a metal's p."}, "notes": ["Our DFT code projects the states on free atoms' orbitals, made orthogonal by Löwdin's method, and our own script averages over energy, so counts and shares are approximate.", "A shell's centre is the mean energy of the middle 80% of its filled states, over all its element's atoms, and its marks are the means around their 10% and 90% points. Its count includes its share of the bonds, so a formally empty shell has one too.", "Energies are from the Fermi level, and states are counted down to −17 eV. A shell may have gaps between its marks, so its centre is a mean and needn't be a level. Weight in a distant band can pull a mark far out, and the centre too.", "Densities of states are of both spins, and are converged to about 5%, except beside narrow peaks and in dips. Those at the Fermi level are averaged over about 0.1 eV, so beside a steep edge they take in its tail.", "The rest of the states lies in shells that aren't named, such as most elements' outer s, or in no orbital, as between the atoms. Most metals' empty p shells aren't projected on, so their neighbours' counts and shares take in part of that weight.", "The d shell of Sc is wide enough to take in part of the neighbours' states, so its weight in the filled states and at the Fermi level can be too high.", "These states are calculated without spin–orbit coupling, which would split Sn 5p.", "The remaining notes are on the crystal's structure and ground state.", "r²SCAN can give a metal moments that are too large, or that the real one lacks, and can choose the wrong order."], "values": {"filled_shells": {"Sc 3d": {"electrons_per_atom": 1.8, "centre_eV": -1.47, "lower_mark_eV": -4.5, "upper_mark_eV": -0.3}, "Zr 4d": {"electrons_per_atom": 3.2, "centre_eV": -1.28, "lower_mark_eV": -3.6, "upper_mark_eV": -0.3}, "Sn 5s": {"electrons_per_atom": 1.4, "centre_eV": -7.73, "lower_mark_eV": -8.7, "upper_mark_eV": -5.1}, "Sn 5p": {"electrons_per_atom": 3.3, "centre_eV": -2.46, "lower_mark_eV": -4.2, "upper_mark_eV": -0.9}}, "states_at_the_fermi_level_per_eV_per_atom": 0.57, "mean_states_per_eV_per_atom_in_ranges_from_the_fermi_level": {"−1.5 to 0 eV": 0.87, "−0.3 to 0 eV": 0.66, "0 to 0.3 eV": 0.57, "0 to 1.5 eV": 0.85}, "shares_at_the_fermi_level_percent": {"Sc 3d": 60, "Zr 4d": 26, "Sn 5p": 6, "the rest": 8}, "states_at_the_fermi_level_per_eV_per_atom_of_its_element": {"Sc 3d": 0.68, "Zr 4d": 0.87, "Sn 5s": 0.005, "Sn 5p": 0.11}}, "structure": {"cell": {"a": 4.566, "b": 14.828, "c": 4.057}, "sites": [["Sc", "2a", 0, 0, 0], ["Sc", "4i", 0, 0.3257, 0], ["Zr", "2c", 0.5, 0, 0.5], ["Sn", "4j", 0, 0.1498, 0.5]], "relaxed_in": "r²SCAN", "starting_structure": "a calculated one from the Alexandria database"}, "ground_state": {"method": "r²SCAN", "program": "our DFT code", "energy_above_hull_meV_per_atom": 97, "magnetic_order": "ferromagnetic"}, "notes_on_the_results": {"notes": ["Within 1.5 eV of the Fermi level the density of states, per eV and atom and averaged over about 0.1 eV, is highest (1.22) at −1.10 eV. It stays above half of that from −1.73 to −0.12 eV, which reaches beyond those 1.5 eV. Within 1.5 eV of the Fermi level it is lowest (0.55) at +0.05 eV."]}, "run_times": {"this_property": ["Our DFT code, r²SCAN single point with density of states (6 atoms, 576 k-points, 3,600-point k-mesh for the density of states, spin-polarised): 96 s on 16 vCPUs (Intel Xeon)."]}}